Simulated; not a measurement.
{"formula": "Ca3Y2NpN6", "space_group": "C2/m", "property": "refractive index and optical absorption", "method": {"name": "r²SCAN by independent particles, moved to HSE06's gap, without excitons, local fields, phonons or spin–orbit coupling", "program": "dft", "known_error": "We have no test on magnets, and in our tests on 54 other crystals with direct gaps over 1.2 eV, it missed the refractive index measured below the gap by 3% on average."}, "notes": ["In a magnet one shift for all transitions is crude, and those within an ion's own shell, which colour many such crystals, are missing. With Np, spin–orbit coupling could lower the edge by anything from almost nothing to about 1.2 eV, and no value from this spectrum is corrected for that. If p, d or f levels of Np form a band edge, spin–orbit coupling mixes them, which can brighten a weak or forbidden transition, though not one that parity forbids, and can shrink the spread between polarisations. r²SCAN misplaces the f levels of Np, so the transitions from or to them are unreliable.", "Spin–orbit coupling, which is left out, splits a partly filled f shell, and may change the gap and this spectrum markedly.", "The onsets share the error of HSE06's gap. We have no test on such magnets, and in our tests on four magnetic dioxides of actinides HSE06 missed the measured gap by 0.3 eV on average.", "The remaining notes are on the crystal's structure and ground state.", "A partly filled 5f shell has several states in r²SCAN, and a calculation can end in one that is up to 0.1 eV per atom above the lowest, with another gap and another ranking of the magnetic orders.", "The ground state's moments on neptunium are the spins alone, without the orbital moments that spin–orbit coupling brings. The real moments on neptunium, and their order, may be quite different, or they may vanish.", "r²SCAN puts the filled 5f levels of neptunium too high and the empty ones too low, so the real gap may be much wider than r²SCAN's.", "With spin–orbit coupling a gap in r²SCAN is usually too narrow, so it needn't be nearer the real one than the gap without.", "r²SCAN can choose the wrong magnetic order, or give one to a crystal that really has none."], "structure": {"cell": {"a": 5.981, "b": 10.366, "c": 6.013, "beta": 109.44}, "sites": [["Ca", "2a", 0, 0, 0], ["Ca", "4g", 0, 0.3341, 0], ["Y", "4h", 0, 0.1669, 0.5], ["Np", "2d", 0, 0.5, 0.5], ["N", "4i", 0.2665, 0, 0.7145], ["N", "8j", 0.2277, 0.3458, 0.721]], "relaxed_in": "r²SCAN", "starting_structure": "a calculated one from the Alexandria database"}, "values": {"refractive_index_at_long_wavelengths": 2.55, "electronic_permittivity": 6.48, "refractive_index_at_589_nm": 2.73, "refractive_index_at_589_nm_by_polarisation": {"perpendicular to the ab plane": 2.64, "along b": 2.78, "along a": 2.78}, "birefringence_at_long_wavelengths": 0.113, "birefringence_at_589_nm": 0.143, "abbe_number": 9.4, "onset_of_direct_absorption_at_1_per_μm_eV": 2.87, "onset_above_band_gap_eV": 0.07, "onset_of_direct_absorption_at_10_per_μm_eV": 3.24, "direct_absorption_at_589_nm_per_μm": 0, "efficiency_of_an_ideal_solar_cell_0.5_μm_thick_by_direct_absorption_percent": 5.5}, "ground_state": {"method": "r²SCAN", "program": "dft", "energy_above_hull_meV_per_atom": 0, "magnetic_order": "antiferromagnetic"}, "notes_on_the_results": {"notes": ["Every transition is moved up by 1.01 eV, which makes the least direct gap 2.80 eV, as in HSE06. That is also its band gap.", "The transition across r²SCAN's least direct gap is forbidden or nearly so: its Kane energy 2|p|²/m is under 0.01 eV. The first transition at that point whose mean Kane energy is 1 eV or more lies 2.52 eV higher.", "Some polarisation reaches 1 per μm at 2.85 eV, and at 3.08 eV all of them do, a spread of 0.23 eV. The first polarisation lies at 13° from a and the last nearly perpendicular to the ab plane, 80° apart. In between, the strongest absorption falls back to 1.5 per μm, at 2.93 eV.", "Up to 10 eV, the mean ε₂, smoothed by 0.1 eV, has peaks of 7.5 at 4.2 eV and 8.3 at 5.3 eV.", "Sunlight (AM1.5G) offers 3.1 mA/cm² above the band gap of 2.80 eV, of which a film 500 nm thick on a mirror, with no reflection at its front, absorbs 2.4. With only the radiative loss of a perfect absorber with that gap, a film's efficiency would be 5.5%."]}, "run_times": {"this_property": ["HSE06 single point with band energies, 2 runs (24 atoms, 24 k-points, bands at 3 k-points, spin-polarised): 3.2 to 3.9 min each on 16 vCPUs (AMD EPYC).", "PBEsol+U single point, 2 runs (24 atoms, 12 k-points, spin-polarised): 41 to 73 s each on 4 vCPUs (Intel Xeon).", "PBEsol+U search for the lowest filling of the orbitals (24 atoms, 12 k-points, spin-polarised, light settings): 46 s on 4 vCPUs (Intel Xeon).", "r²SCAN single point with independent-particle optics, 2 runs (24 atoms, 120 k-points, spin-polarised): 2.4 min (1 k-point for the optics, 109 empty bands) and 34 min (149 empty bands, k·p interpolation between the k-points) on 16 vCPUs (Intel Xeon).", "Together these used 12 vCPU-hours."]}}